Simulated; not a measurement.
{"formula": "CuAlSe2", "space_group": "I-42d", "property": "point defect", "of": {"defect": "Mg on Cu's site"}, "method": {"name": "HSE06 supercell at one k-point, with the atoms held where r²SCAN left them after a search in PBEsol, and corrected for its size", "program": "VASP 6.6.1, with our DFT code for the band gap and the permittivities, and pydefect 0.10.1 for the correction", "known_error": "Twenty donors' levels were 0.13 eV from measured ones on average, but the eight deeper than 0.1 eV were 0.3 off and the worst 1.2."}, "notes": ["Charges from +1 to −1 were calculated, in a supercell of 48 atoms whose images lie 10.4 Å apart. There, at one k-point, VASP relaxed eight defect structures with PBEsol, and then, with r²SCAN, the best at each charge that the defect held. A relaxation stops, often at its first step in the second functional, once it is predicted to gain under 4 meV more in the first or 8 meV in the second, and that gain is counted. One that runs out of steps may have up to 50 meV left. The size correction (after Kumagai and Oba) uses a static permittivity of 8.8 to 9.0 by axis.", "A DX centre isn't ruled out, since the search has missed that deep state of charge −1 in other such donors. Only the nearest neighbours are listed, so longer bonds may be left out.", "A shallow level's depth isn't the hybrid's own, since the model takes its mass and permittivity from the study in r²SCAN.", "The remaining notes are on the crystal's structure and ground state.", "r²SCAN puts Cu's and Ag's filled d levels too high, so such a compound's gap is typically 0.6 to 1.1 eV too narrow, and can close."], "caution": "Some of these results are doubtful; see the notes after them.", "values": {"host_band_gap_eV": 2.28, "stable_charges": [1, 0], "further_charges_may_be_stable": true, "transition_levels": [{"charges": "+1/0", "above_valence_band_eV": 2.25, "below_conduction_band_eV": 0.03, "kind": "shallow donor"}]}, "structure": {"cell": {"a": 5.595, "c": 11.046}, "sites": [["Cu", "4a", 0, 0, 0], ["Al", "4b", 0, 0, 0.5], ["Se", "8d", 0.2526, 0.25, 0.125]], "relaxed_in": "r²SCAN", "starting_structure": "a measured one from the Crystallography Open Database"}, "ground_state": {"method": "r²SCAN", "program": "our DFT code", "energy_above_hull_meV_per_atom": 0, "magnetic_order": "none"}, "notes_on_the_results": {"notes": ["VASP then ran HSE06 on four of the defect's structures and on the perfect cell, with the atoms held. Those are the states that were stable in r²SCAN or might become so, and the hybrid hasn't tested any other charge. The valence-band top is the perfect cell's highest level, moved by r²SCAN's step from its k-point to the true top, and the gap of 2.3 eV is HSE06's by our DFT code.", "As the Fermi level rises through the gap, the defect's charge goes from +1 to 0. (+1/0) is shallow: no deeper state of its electron was found, and a hydrogen-like model with a calculated band mass of 0.16 free-electron masses binds it by roughly 0.029 eV. No negative state was found to be stable in the gap (though the crossing (+1/−1) lies only 0.12 eV inside the conduction band).", "Counting from the valence-band top, the study from r²SCAN's energies, in the same gap, has (+1/0) shallow, about 0.029 eV from its own band's edge by a hydrogen-like model.", "At a charge of +1, it has 4 Se at 2.53 Å, where Cu had 4 Se at 2.42 Å.", "At a charge of −1 at least one starting structure didn't settle, or rearranged the whole cell, and is left out."]}, "run_times": {"this_property": ["Our DFT code, r²SCAN single point (8 atoms, 75 k-points): 9 s on 4 vCPUs (Intel Xeon).", "Our DFT code, HSE06 single point with band energies (8 atoms, 75 k-points, bands at 1 k-point): 74 s on 16 vCPUs (Intel Xeon).", "Our DFT code, r²SCAN single point with band energies (8 atoms, 147 k-points, bands at 4 k-points): 14 s on 4 vCPUs (Intel Xeon).", "Our DFT code, r²SCAN DFPT Γ-point phonons, permittivity and Born charges with their ground state (8 atoms, 5×5×5 k-mesh, 6×6×6 k-mesh for the field's response in a reduced basis): 4.8 min on 16 vCPUs (Intel Xeon).", "pydefect, finite-size charge corrections, 9 runs: 2 to 3 s each on 4 vCPUs (AMD EPYC), summing to 20 s.", "Its runs, timed or not, include those on the perfect crystal, and the semilocal search for the defect's structures."]}}